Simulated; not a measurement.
{"material": "amorphous SiO₂/largely crystalline HfO₂ with an oxide layer of 75% Sr and 25% Ta", "family": "dipole layers between amorphous silica and largely crystalline hafnia", "design": {"dopant": "Sr", "codopant": "Ta", "share": 25}, "added_cations_1e14_per_cm2": {"Sr": 5.44, "Ta": 1.81}, "method": "Learned potentials made this structure. NEP89 quenched the two films, and PET-MAD relaxed them, and then, with every mass set to 25 u, melted the middle of the stack at 5000 K, held it at 3200 K for 4.5 ps, cooled it to 1400 K in 9 ps and then to 100 K, and relaxed it. r²SCAN in our DFT code at 500 eV (PAW, Γ point, dipole correction) then relaxed it for up to 12 steps, towards 0.12 eV/Å. Atoms tagged 0 stayed where the potentials put them, and those tagged 2 moved as one body. The undoped stacks' and crystalline oxides' values were calculated beforehand in our DFT code, with the same PAW files. A threshold shift is the vacuum step of a blank, which is the same stack with a layer of HfO₂, less this stack's.", "check_against_measurements": {"summary": "This method missed its check against measured shifts twice. At first, against the stack with no layer, only three of La, Al, Y, Mg and Sc had the right sign, where four were asked. The blank was brought in after that, and Ti, Ta, Sr and three lanthanides were tried, the last with Y standing in for them in the melt. Differences between layers were then 0.32 V off (root mean square), where 0.25 was allowed and predicting no change gives 0.44. Against the blank, ten of the 11 shifts were too negative, and two of the three measured as positive weren't reproduced. The most negative shift was about twice the largest reported for it, and for the four new elements with negative measured shifts, differences were no better than predicting none. So the check supports a large change's direction, and not its size. Most measured doses are unknown, and two values are inferred from abstracts. The other elements, and the gap, thickness and energy, are unchecked.", "properties": {"threshold shift": {"bar": "missed, with differences between layers 0.32 V off, where 0.25 was allowed and predicting no change gives 0.44, and two of three measured positive shifts not reproduced", "least_change_taken_as_resolved": "0.75 V"}}}, "limits": "There is no silicon channel, gate metal or fixed charge, and the layer was put at the interface by hand. The potentials have no explicit long-range electrostatics. PET-MAD's energies favour large dipoles more than r²SCAN's do, so it probably exaggerates differences between layers. The slab's free faces can set its gap. The melt's height is fixed by an assumed volume for each oxide, which the added thickness mostly repeats.", "zero_of_the_shifts": "The blank only adds HfO₂ to HfO₂, which should shift nothing, yet its vacuum step lies 0.26 ± 0.05 V from that of the stack with no layer, for an unknown cause. So the zero of these shifts is unsure by about that much, and those from the blank were mostly more negative than the measured ones.", "cells": 128, "threshold_shift_V": {"mean": -0.908, "standard_error": 0.078}, "added_thickness_angstrom": {"mean": 2.672, "standard_error": 0.024}, "slab_gap_r2SCAN_plus_HSE06_opening_eV": {"mean": 4.779, "standard_error": 0.045}, "energy_per_cation_from_crystalline_oxide_eV": {"mean": -0.965, "standard_error": 0.033}, "single_cells_shifts_V": [-0.84, -1.7, -1.5, -1.49, 0.02, 0.97, -0.97, -2.04, -0.95, -1.16, -2.23, -1.32, -0.71, -1.47, -0.67, -0.11, -3.24, -0.09, 0.07, -0.41, -1.56, -0.28, -0.48, -2.04, -2.97, -1.35, -2.38, -0.7, -0.09, -0.16, 0.66, -0.74, -0.59, -1.3, 0.91, -0.82, -1.63, -1.02, -0.5, -0.57, -1.47, 0.61, -1.58, -0.98, -1.34, -0.62, -0.24, 0.24, -0.75, -1.87, -0.2, 0.63, -1.5, -0.36, 1.19, -1.12, -0.29, -0.86, -0.73, -1.0, -1.32, -1.15, -0.05, -0.6, -2.07, -0.59, -0.0, -0.93, -2.01, -0.9, -0.49, -1.33, 0.67, -0.79, -1.57, -0.41, -3.29, -1.63, -0.83, -0.68, -2.71, -0.06, -1.38, -1.48, -0.92, -2.6, -0.59, -0.68, -2.36, -0.62, 0.07, -0.84, 1.43, 0.74, -0.51, -0.79, -1.15, -1.23, -1.38, 0.31, -2.6, -0.25, -0.66, -1.0, -0.78, -1.84, -0.94, -1.46, -1.61, -1.48, -1.98, -1.09, -0.41, -1.98, -0.47, -1.02, -0.93, -1.88, -1.53, -0.16, -0.27, -0.78, 0.29, -1.54, -1.21, -1.33, 0.68, -1.61], "report": "Means over 128 cells, each ± its standard error. Of its oxygens, 50% also bind Si and 50% Hf. Its depths have a standard deviation of 2.0 Å.\nTa: effective coordination number 4.7, with Ta–O bonds of 1.93 Å. Of its oxygens, 20% also bind Si and 60% Hf. Its depths have a standard deviation of 1.6 Å.\nAgainst the stack with no layer, Si–O–Si bridges change by −1.1 ± 0.2 a cell, and oxygens on just one Si by +2.3 ± 0.3. Against the blank, whose HfO₂ itself opens about two bridges, they change by +1.0 ± 0.2 and −1.8 ± 0.3.\nThickness added to the stack with no layer: +2.67 ± 0.02 Å. The melt was held 2.72 Å taller, by an assumed 37.5 Å³ for each added cation with its oxygen, so this thickness mostly repeats an input.\nGap of the whole slab: 4.78 ± 0.05 eV, against 5.09 in the blank. It is r²SCAN's mean of 3.77 eV, plus the 1.01 eV that HSE06 adds in 4 of the cells.\nIn r²SCAN the highest filled state lies 95% on O, with 26% in the two unmelted outer layers. In r²SCAN the lowest empty state lies 48% on O, 23% on Hf, 15% on Ta, 9% on Si, with 44% in the two unmelted outer layers. A state's shares are as our DFT code divides it among the atoms, and another division would give other shares.\nEnergy to take in a cation from SrO (space group 225, relaxed in r²SCAN in VASP) and Ta₂O₅ (space group 15, relaxed in r²SCAN in VASP): −0.97 ± 0.03 eV. It includes what the fast quench leaves in the glass.\nr²SCAN's root mean square force on the melted atoms was 0.24 eV/Å before it relaxed them. The largest force left in a cell has a median of 0.10 eV/Å, and is at most 3.79.", "run_times": ["melt and quench of 2 cells with the learned potential PET-MAD, 64 runs (163 atoms): 2,571 to 5,003 s each on 4 vCPUs (AMD EPYC, Intel Xeon).", "r²SCAN relaxation in our DFT code, 128 runs (163 atoms): 130 to 856 s each on 16 vCPUs (AMD EPYC, Intel Xeon).", "HSE06 single point in our DFT code, 4 runs (163 atoms): 419 to 709 s each on 16 vCPUs (AMD EPYC, Intel Xeon)."]}